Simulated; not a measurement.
{"formula": "Li2CuH3", "space_group": "C2/c", "property": "electric field gradients and quadrupole couplings", "method": {"name": "r²SCAN", "program": "dft", "known_error": "In our tests on 74 crystals, 83 quadrupole couplings of various elements lay typically 10% from the measured ones, and within 25% four times in five, though small ones can be far off."}, "notes": ["The gradients are for atoms at rest. Vzz is the tensor's principal value of largest size. A coupling is the size of eQVzz/h, for the isotope's tabulated quadrupole moment Q (Stone, IAEA, INDC(NDS)-0833, 2021). A site's number counts its element's sites in the structure's order.", "Our tests had no ²H.", "The remaining notes are on the crystal's structure and ground state.", "The gap in r²SCAN is typically 20 to 30% too narrow, by our tests."], "caution": "Some of these results are doubtful; see the notes after them.", "values": {"sites": {"Li1": {"Vzz_1e21_V_per_m2": -0.061, "asymmetry": 0.98, "isotope": "7Li", "quadrupole_coupling_size_MHz": 0.059, "highest_NQR_line_MHz": 0.034}, "Li2": {"Vzz_1e21_V_per_m2": -0.086, "asymmetry": 0.66, "isotope": "7Li", "quadrupole_coupling_size_MHz": 0.083, "highest_NQR_line_MHz": 0.044}, "Cu": {"Vzz_1e21_V_per_m2": 3.14, "asymmetry": 0.3, "Vzz_axis": "towards a neighbouring H", "isotope": "63Cu", "quadrupole_coupling_size_MHz": 16.7, "highest_NQR_line_MHz": 8.46}, "H1": {"Vzz_1e21_V_per_m2": -0.59, "asymmetry": 0.69, "isotope": "2H", "quadrupole_coupling_size_MHz": 0.041, "highest_NQR_line_MHz": 0.037}, "H2": {"Vzz_1e21_V_per_m2": 1.12, "asymmetry": 0.03, "isotope": "2H", "quadrupole_coupling_size_MHz": 0.077, "highest_NQR_line_MHz": 0.059}, "H3": {"Vzz_1e21_V_per_m2": 0.8, "asymmetry": 0.13, "isotope": "2H", "quadrupole_coupling_size_MHz": 0.055, "highest_NQR_line_MHz": 0.043}, "H4": {"Vzz_1e21_V_per_m2": 0.7, "asymmetry": 0.12, "isotope": "2H", "quadrupole_coupling_size_MHz": 0.048, "highest_NQR_line_MHz": 0.038}}}, "structure": {"cell": {"a": 4.793, "b": 8.76, "c": 9.998, "beta": 92.4}, "sites": [["Li", "8f", 0.2128, 0.1073, 0.426], ["Li", "8f", 0.2449, 0.3016, 0.1413], ["Cu", "8f", 0.2131, 0.4982, 0.3344], ["H", "4e", 0, 0.6118, 0.25], ["H", "4e", 0, 0.9776, 0.25], ["H", "8f", 0.1693, 0.3274, 0.3872], ["H", "8f", 0.1977, 0.1077, 0.0414]], "relaxed_in": "r²SCAN", "starting_structure": "a calculated one from the Alexandria database"}, "ground_state": {"method": "r²SCAN", "program": "dft", "energy_above_hull_meV_per_atom": 14, "magnetic_order": "none"}, "notes_on_the_results": {"notes": ["By Löwdin's projections, Cu's d orbitals hold 9.80 electrons, and dxy + dx²−y² − (dxz + dyz)/2 − dz² is −0.02, with z along the axis of Vzz. These counts move charge from anions to cations, so they compare only between sites with like neighbours, and to about 0.03 electron. A positive imbalance makes Vzz more positive, but uneven p orbitals, which aren't counted, often outweigh it.", "Where the asymmetry is near 1, Vzz's sign and axis say little."]}, "run_times": {"this_property": ["r²SCAN single point with electric field gradients (24 atoms, 240 k-points): 10 s on 16 vCPUs (Intel Xeon).", "r²SCAN single point (24 atoms, 240 k-points): 27 s on 16 vCPUs (Intel Xeon).", "Together these used 9.9 vCPU-minutes."]}}